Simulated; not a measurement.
{"formula": "SrSn4", "space_group": "Cmcm", "property": "relaxed structure and formation energy", "method": {"name": "r²SCAN", "program": "dft", "known_error": "On alloys and other crystals with few anions or none in our tests, it missed measured formation enthalpies by 0.05 eV per atom and volumes by 1.5% on average. Its competing phases and elements may have used one too. Put on one zero, their energies agreed within 0.13 meV per atom in nine of ten, but about one magnetic run in fifty ended in another state."}, "notes": ["A learned potential took the relaxation's first steps, and DFT finished it. No distortion of lower symmetry was looked for, except any that an order of spins or orbitals brings, so the crystal may be unstable against one.", "The values with spin–orbit coupling rest on a further run, with no atom moved. All the others leave it out.", "The hull is built from a list of measured and predicted phases of these elements, in the same method. Most of those were relaxed by a learned potential and then loosely by DFT, which in a few left the potential's cell as it was.", "The states at the Fermi level are averaged over about 0.1 eV.", "A label such as Sn1 counts that element's sites, in the structure's order.", "Our list of phases has no other structure of this formula, so none was compared.", "r²SCAN puts grey tin, the reference for Sn, about 0.1 eV per atom too far below white tin, the metal (against the real difference in Mehl et al., arXiv:2010.07168). So a metal's formation energy can be about 0.1 eV too high for each Sn atom, as our fit to measured intermetallics also finds, with a wide scatter. That changes its energy above the hull only where elemental Sn is a competing phase."], "structure": {"cell": {"a": 4.616, "b": 17.553, "c": 7.158}, "sites": [["Sr", "4c", 0, 0.3877, 0.25], ["Sn", "4a", 0, 0, 0], ["Sn", "4c", 0, 0.5893, 0.25], ["Sn", "8f", 0, 0.1957, 0.0472]], "relaxed_in": "r²SCAN", "before_relaxation": {"source": "a measured one from the Crystallography Open Database", "space_group": "Cmcm", "cell": {"a": 4.618, "b": 17.372, "c": 7.06}, "sites": [["Sr", "4c", 0, 0.3882, 0.25], ["Sn", "4a", 0, 0, 0], ["Sn", "4c", 0, 0.5902, 0.25], ["Sn", "8f", 0, 0.1959, 0.0447]]}}, "values": {"formation_energy_eV_per_atom": -0.294, "energy_above_hull_meV_per_atom": 69, "cohesive_energy_eV_per_atom": 3.26, "band_gap_eV": 0.0, "states_at_fermi_level_per_eV_per_atom": 0.46, "unenhanced_sommerfeld_coefficient_mJ_per_K2_per_mol_of_atoms": 1.09, "density_g_per_cm3": 6.44, "volume_Å3_per_atom": 29.0, "magnetic_order": "none", "formation_energy_with_spin_orbit_eV_per_atom": -0.293, "band_gap_with_spin_orbit_eV": 0.0, "states_at_fermi_level_with_spin_orbit_per_eV_per_atom": 0.45, "dimensions_of_bonding": 3, "is_polar": false, "nearest_neighbours_Å": {"Sn–Sn": 2.9, "Sr–Sn": 3.46}, "neighbours": {"Sr": "13 Sn at 3.46 to 3.67 Å", "Sn1": "8 Sn (4 at 3.31, 2 at 3.45 and 2 at 3.58 Å) and 4 Sr at 3.52 Å", "Sn2": "8 Sn (4 at 3.30 and 4 at 3.31 Å) and 3 Sr (1 at 3.54 and 2 at 3.60 Å)", "Sn3": "6 Sn at 2.90 to 3.45 Å and 3 Sr (2 at 3.46 and 1 at 3.67 Å)"}, "lowest_mixture_of_other_formulas": [{"formula": "SrSn2", "space_group": "P6_3mc", "share_of_atoms": 0.6, "formation_energy_eV_per_atom": -0.604, "structure_is_by_analogy": true}, {"formula": "Sn", "share_of_atoms": 0.4}], "energy_above_that_mixture_meV_per_atom": 69}, "measured": ["Measured at an unlisted temperature: a = 4.618 Å, b = 17.372 Å and c = 7.060 Å (Hoffmann and Fässler, Inorganic Chemistry, 2003; COD 4312755). The relaxed volume is 2.4% larger. In the measured cell, the relaxed fractional coordinates put every atom within 0.02 Å of its measured place.", "The measured Debye temperature is about 170 K, from the low-temperature heat capacity, on a single crystal (Lin et al., arXiv:1109.0478, 2011).", "The measured superconducting critical temperature is about 4.8 K, the transition's onset, by magnetic susceptibility, on a single crystal (Lin et al., arXiv:1109.0478, 2011).", "The measured Sommerfeld coefficient is about 9.7 mJ/K² per mole of formula units, from the low-temperature heat capacity, on a single crystal (Lin et al., arXiv:1109.0478, 2011).", "Measured: Sommerfeld coefficient 1.94 mJ/(K² mol of atoms) (roughly, from the low-temperature heat capacity, on a single crystal).", "Measured: volume 28.32 Å³/atom (293 K, diffraction)."], "notes_on_the_results": {"notes": ["The formation energy is relative to fcc Sr (ferromagnetic in r²SCAN, unlike the real metal; the moments lower it by about 8 meV per atom) and grey Sn.", "The relaxed crystal is itself among the listed phases, one from the Materials Project, and the Materials Project or the COD lists a sample in its space group.", "No moments survive from a start with parallel spins."]}, "run_times": {"relaxation_and_ground_state": ["r²SCAN single point, 4 runs (10 atoms): from 10 s (36 k-points, spin-polarised) to 27 s (360 k-points) on 4 vCPUs (AMD EPYC), summing to 62 s.", "r²SCAN relaxation, 2 runs (10 atoms): 12 s (360 k-points, 4 steps) and 13 s (160 k-points, 6 steps) on 16 vCPUs (AMD EPYC).", "r²SCAN single point with band energies (10 atoms, 162 k-points, bands at 152 k-points): 11 s on 16 vCPUs (AMD EPYC).", "r²SCAN single point with density of states (10 atoms, 80 k-points, 640-point k-mesh for the density of states): 11 s on 16 vCPUs (AMD EPYC).", "r²SCAN+SOC single point with density of states (10 atoms, 80 k-points, 640-point k-mesh for the density of states): 27 s on 16 vCPUs (AMD EPYC).", "Together these used 24 vCPU-minutes."]}}